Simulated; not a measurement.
{"formula": "Ba3Al(BO3)3", "space_group": "R-3", "property": "spin–orbit splittings at the band edges", "method": {"name": "r²SCAN with spin–orbit coupling", "program": "dft", "known_error": "In our tests on 11 semiconductors with no atom heavier than tellurium, r²SCAN's split-off energies were typically 5% under the measured ones (in Carrier and Wei, arXiv:cond-mat/0403409), while its gaps are usually too narrow, and its spin splittings have had only one test against measurement (Sakano et al., arXiv:1205.3005)."}, "notes": ["The bands, and so the gap, were made self-consistent with spin–orbit coupling, with no atom moved.", "The crystal has an inversion, which with time reversal keeps every level twofold, so no band's spins are split.", "Coordinates of k are in the reciprocal axes of the conventional cell.", "The remaining notes are on the crystal's structure and ground state.", "The gap in r²SCAN is typically 20 to 30% too narrow, by our tests."], "values": {"r²SCAN_gap_without_the_coupling_eV": 5.27, "r²SCAN_gap_with_the_coupling_eV": 5.25, "valence_top_at": "zone-boundary point k = (0, 1, 0.5)", "conduction_bottom_at": "Γ", "valence_spin_splitting_meV": 0, "valence_spin_splitting_coefficient_α_eV_Å": 0, "conduction_spin_splitting_meV": 0, "conduction_spin_splitting_coefficient_α_eV_Å": 0}, "structure": {"cell": {"a": 12.593, "c": 9.005}, "sites": [["Ba", "18f", 0.0377, 0.4717, 0.3012], ["Al", "3a", 0, 0, 0], ["Al", "3b", 0, 0, 0.5], ["B", "18f", 0.051, 0.173, 0.2333], ["O", "18f", 0.0153, 0.2562, 0.1935], ["O", "18f", 0.0268, 0.8914, 0.1315], ["O", "18f", 0.044, 0.1422, 0.3821]], "relaxed_in": "r²SCAN", "starting_structure": "a guess, made by putting other elements into another crystal's structure, and relaxing or resizing it with learned potentials"}, "ground_state": {"method": "r²SCAN", "program": "dft", "energy_above_hull_meV_per_atom": 2, "magnetic_order": "none"}, "notes_on_the_results": {"notes": ["Without the coupling, the conduction edge at Γ has three levels within 229 meV. With it, the second pair of levels there lies 221 meV higher than the first, and the third 240 meV higher. The closest fit to one threefold level has a split-off energy of 30 meV. That doesn't count as a value, since unrelated levels can fit so small an energy by chance.", "Without the coupling, the valence edge isn't a threefold level that lies clear of the other bands, so it gets no split-off energy."]}, "run_times": {"this_property": ["r²SCAN+SOC single point with band energies (32 atoms, 3×3×3 k-mesh, with a search for the band edges over many further k-points): 20 s on 16 vCPUs (AMD EPYC)."]}}